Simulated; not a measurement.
{"formula": "Si3P4", "space_group": "P-43m", "property": "point defect", "of": {"defect": "P on Si's site"}, "method": {"name": "r²SCAN supercell at one k-point, searched from several starting structures in PBEsol, corrected for its size, and set against HSE06's band edges", "program": "VASP 6.6.1, with our DFT code for the band edges and the permittivity, and pydefect 0.10.1 for the correction"}, "notes": ["Charges from +1 to −1 were calculated, in a supercell of 56 atoms whose images lie 10.2 Å apart. There, at one mean-value k-point, away from Γ, VASP relaxed ten defect structures with PBEsol, and then, with r²SCAN, the best at each charge that the defect held. A relaxation stops, often at its first step in the second functional, once it is predicted to gain under 4 meV more in the first or 8 meV in the second, and that gain is counted. One that runs out of steps may have up to 50 meV left. The size correction (after Kumagai and Oba) uses a static permittivity of 13.1.", "Only the nearest neighbours are listed, so longer bonds may be left out."], "caution": "Some of these results are doubtful; see the notes after them.", "values": {"host_band_gap_eV": 1.02, "stable_charges": [1, 0], "further_charges_may_be_stable": true, "transition_levels": [{"charges": "+1/0", "above_valence_band_eV": 0.97, "below_conduction_band_eV": 0.04, "kind": "shallow donor"}], "formation_energy_with_fermi_level_at_valence_band_top_eV": {"+1": 0.18, "0": 1.16}, "formation_energy_with_fermi_level_in_mid_gap_eV": 0.69, "growth_for_these_energies": {"favours_the_defect": "most", "chemical_potentials_from_elements_at_0_K_eV": {"P": -0.11, "Si": -0.25}, "in_equilibrium_with": ["the phases into which the crystal would decompose, in its place", "solid SiP from the Materials Project", "solid SiP₂ from the Materials Project"]}}, "structure": {"cell": {"a": 5.083}, "sites": [["Si", "3c", 0, 0.5, 0.5], ["P", "4e", 0.2274, 0.2274, 0.2274]], "relaxed_in": "r²SCAN", "starting_structure": "a calculated one from the Alexandria database"}, "ground_state": {"method": "r²SCAN", "program": "our DFT code", "energy_above_hull_meV_per_atom": 31, "magnetic_order": "none"}, "notes_on_the_results": {"notes": ["Aligned by the mean electrostatic potential, HSE06's valence-band top lies 0.31 eV below r²SCAN's, and its conduction-band bottom 0.08 eV above r²SCAN's, whose gap is 0.63 eV with the supercell's settings. Unless it is said below, a deep level stays put while those edges move, so its depth changes by that edge's shift.", "The level (+1/0) is shallow: no deeper state of its electron was found by a search that began in PBEsol, and a hydrogen-like model with a calculated band mass of 0.54 free-electron masses binds it by roughly 0.043 eV.", "At a charge of +1, it has 4 P at 2.23 to 2.28 Å, where Si had 4 P at 2.27 Å.", "These energies put the crystal 31 meV per atom above its competing phases of other formulas, so it is taken as level with them, which narrows the chemical potentials' range or fixes them.", "At a charge of −1 the extra electrons spread widely from each of the search's usual starting structures that settled in PBEsol, whose conduction band lies too low. So four distorted starting structures were relaxed again at a k-point where that band lies 0.56 eV higher. None gave a settled structure with those electrons localised in the gap. A DX centre isn't ruled out.", "The remaining notes are on the crystal's structure and ground state.", "At its size, the gap in r²SCAN is typically 20 to 40% too narrow, by our tests, and can be under half the real one."], "on_the_method": {"known_error": "This sort of defect wasn't checked systematically, but donors' levels deeper than 0.1 eV were 0.4 eV from measured ones on average, and anion vacancies' 0.6 eV; formation energies were 0.5 eV off for Schottky and Frenkel pairs, nearly all in halides, and a like calculation of neutral oxygen vacancies was 0.8 eV off."}}, "run_times": {"this_property": ["Our DFT code, r²SCAN single point (7 atoms, 5×5×5 k-mesh): 3 s on 4 vCPUs (Intel Xeon 6975P-C).", "Our DFT code, HSE06 single point with band energies (7 atoms, 108 k-points, bands at 2 k-points): 15 s on 16 vCPUs (AMD EPYC).", "Our DFT code, r²SCAN single point with band energies (7 atoms, 128 k-points, bands at 4 k-points): 4 s on 4 vCPUs (AMD EPYC).", "Our DFT code, r²SCAN DFPT Γ-point phonons, permittivity and Born charges with their ground state (7 atoms, 500 k-points, 14×14×14 k-mesh for the density and further k-points of its own for the field's response): 45 s on 16 vCPUs (AMD EPYC).", "pydefect, finite-size charge corrections, 9 runs: 2 s each on 4 vCPUs (AMD EPYC), summing to 18 s.", "Its runs, timed or not, include those on the perfect crystal, and any on an element, but not those behind its hull of competing phases."]}}